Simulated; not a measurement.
{"capacitor": "A film of tetragonal (P4mm) PbTiO₃ (001), 25 cation planes thick, ending in TiO₂, at the polar bulk's lattice, between SrO-ended SrRuO₃(001) electrodes", "model": "It's a periodic stack at 0 K, which starts as one domain with abrupt, coherent interfaces, though the search may move their outermost anions. One slab of the electrode joins the film's top to the next image's bottom, which shorts the capacitor. The cell's area is 15.0 Å², each plane has 1 of the film's cations, and the electrodes are strained onto it. All but three planes at each face of the film move sideways as one, so in its middle the octahedra can't tilt, nor the film polarise in its plane. Each electrode is centred on the fourfold axis of a simple perovskite's cell, and the stack is held to whatever symmetry it has.", "method": "Plane-wave PAW DFT in VASP 6.6.1 at 520 eV, with 6 irreducible k-points, Gaussian smearing of 0.15 eV and no spin. For each face the learned potential PET-MAD proposed structures, from the registries that keep a simple perovskite's fourfold axis, at one orientation of the electrode. The whole stack's atoms and its third cell vector were then relaxed in r²SCAN+rVV10, with PET-MAD proposing the steps. Every other method is a single point on that structure. A barrier is the distance from the Fermi level to the film's band edge, extrapolated to its outermost cations along the straight line of the electrostatic potential at its middle's atoms, whose slope is the field. In a polar (001) fluorite that line is fitted with a tail from each face, which falls to 31% a plane, so its field is the one that the middle would have without the faces' distortions. r²SCAN+rVV10's edges are those of a crystal that repeats the film's middle, on a Γ-centred mesh and without spin–orbit coupling. Each other method's edges are those, moved by its difference from r²SCAN+rVV10 in the bulk. r²SCAN+rVV10, PBEsol, LDA and RPBE, whose gaps are too small, are each self-consistent in the whole stack, as is TASK, whose gap is wider. The values with HSE06's edges keep r²SCAN+rVV10's potential and Fermi level in the stack. HSE06's shift of the bulk's edges is calculated with the PAW file Pb_d, and everything else with Pb_d_GW. The polarisation is the Berry phase of the crystal that repeats the middle, and the displacement field adds the electrons' response to the film's field, by PBEsol's optical permittivity. A layer's offset is null where it lacks a fifth or more of the bulk's anions. A contact is a pair within 1.2 times the sum of its covalent radii, and isn't a bond where anions lie between two metals.", "known_errors": "These ideal interfaces miss our marks against measured ones, which are rough, oxidised and full of defects. Our 52 barriers with HSE06's edges are a mean of 0.6 eV (28%) off, counting three that we couldn't calculate as wholly wrong, and their changes between electrodes 0.47 eV (94%), with 71% of signs right. In GaN the Fermi level always came out too near the valence band, by up to 1.2 eV. In our own tests, HSE06 in the whole stack differed from its edges alone by a mean of 0.15 eV, and by up to 0.7 (25%). An electrode twice as thick moved two stacks' barriers by up to 0.07 eV (3%), and Quantum ESPRESSO matched VASP's PBEsol barriers to a mean of 0.01 eV (under 1%). The barriers' changes on switching also miss our mark. Eight are a mean of 0.7 eV (130%) from measured ones, which is worse than guessing no change. SrRuO₃'s screening length on BaTiO₃ is 2.1 and 3.4 times two measured ones. An electrode twice as thick moved two stacks' changes by 0.05 eV (14 and 10%). Faces of nearly the same energy can have very different barriers, and the search can miss a lower one. Between HfO₂, Hf₀.₅Zr₀.₅O₂ and ZrO₂ on one electrode, beyond the usual shift between those films, 30% of the barriers differed by over 0.25 eV (14% of their mean), and the worst by 2.5 eV, which can reverse the change on switching. So such a difference may come from the face that was found, and not from the film or electrode.", "numerical_checks": "The relaxation took 14 DFT points, and left a largest force of 0.016 eV/Å. A single point with spin ended with moments of up to 1.62 µB, on Ru, and an energy 0.781 eV a cell lower. Spin moves r²SCAN+rVV10's barriers by up to 0.203 eV (9.9% of its gap), and the voltage across the film from -2.033 to -1.816 V (by 11%).", "doubts": ["Some of these results are doubtful; see the notes after them."], "the_film's_bulk": {"lattice": "stress-free", "atoms_in_its_cell": 5, "that_cell's_r²SCAN+rVV10_edges_A": [3.879, 3.879, 4.179], "angles_deg": [90.0, 90.0, 90.0], "gaps_eV": {"r²SCAN+rVV10": 2.04, "PBEsol": 1.7, "LDA": 1.64, "RPBE": 1.78, "TASK": 2.55, "HSE06": 2.94}, "the_polar_phase's_r²SCAN+rVV10_polarisation_across_the_film_uC_per_cm2": 91.8, "its_PBEsol_optical_permittivity": 6.77}, "the_electrodes": {"crystal": "cubic perovskite SrRuO₃", "face": "SrO-ended SrRuO₃(001)", "r²SCAN+rVV10_bulk_a_b_c_A": [3.919, 3.919, 3.919], "principal_strains_to_fit_the_film_percent": [-1.0, -1.0], "atomic_planes": 7, "atoms_in_its_first_plane": {"Sr": 1, "O": 1}}, "on_switching": {"about": "The downward state is the upward one inverted. Each electrode keeps one registry in both polarities, but its bonding can change. The effective screening length is ε₀ times the barrier's change over the displacement field's, and is negative where that bonding outweighs the imperfect screening.", "either_electrode": {"electron_barrier_with_the_polarisation_pointing_away_less_towards_it_eV": {"the_methods_agree_in_sign": "yes", "PBEsol_on_a_finer_k-mesh": 1.57, "r²SCAN+rVV10_with_spin": 1.82}}}, "polarised_upwards": {"outcome": "It stays polar, with 67% of the bulk's polarisation across its middle.", "between_the_outermost_cation_planes_A": 48.5, "barriers_at_the_bottom_and_top_eV": {"HSE06's edges on r²SCAN+rVV10's line-up": {"for_electrons": [2.26], "for_holes": [0.59]}, "r²SCAN+rVV10": {"for_electrons": [1.74, -0.29], "for_holes": [0.22, 2.25]}, "PBEsol": {"for_electrons": [1.37, -0.29], "for_holes": [0.25, 1.91]}, "LDA": {"for_electrons": [1.32, -0.3], "for_holes": [0.24, 1.85]}, "RPBE": {"for_electrons": [1.44, -0.29], "for_holes": [0.26, 1.98]}, "TASK": {"for_electrons": [2.02, -0.29], "for_holes": [0.45, 2.76]}, "PBEsol_on_a_finer_k-mesh": {"for_electrons": [1.37, -0.2], "for_holes": [0.24, 1.82]}, "r²SCAN+rVV10_with_spin": {"for_electrons": [1.54, -0.28], "for_holes": [0.42, 2.24]}}, "r²SCAN+rVV10_in_the_middle": {"upward_polarisation_of_its_structure_at_no_field_uC_per_cm2": 61.6, "upward_displacement_field_uC_per_cm2": 59.0, "strain_across_the_film_percent": -3.2}, "r²SCAN+rVV10_cation_planes_from_the_bottom": {"height_A": [0.0, 2.09, 4.04, 6.13, 8.08, 10.18, 12.12, 14.22, 16.17, 18.27, 20.21, 22.31, 24.26, 26.36, 28.3, 30.4, 32.35, 34.44, 36.39, 38.49, 40.43, 42.53, 44.47, 46.57, 48.5], "cations'_offset_above_their_layer's_anions_A": [0.24, 0.26, 0.23, 0.27, 0.22, 0.27, 0.22, 0.27, 0.22, 0.27, 0.22, 0.27, 0.22, 0.27, 0.22, 0.27, 0.22, 0.27, 0.22, 0.27, 0.22, 0.27, 0.22, 0.27, 0.17], "that_offset_in_the_bulk_A": [0.34, 0.47, 0.34, 0.47, 0.34, 0.47, 0.34, 0.47, 0.34, 0.47, 0.34, 0.47, 0.34, 0.47, 0.34, 0.47, 0.34, 0.47, 0.34, 0.47, 0.34, 0.47, 0.34, 0.47, 0.34], "states_at_the_Fermi_level_per_eV_and_cation": [0.012, 0.0028, 0.00031, 0.00012, 1.5e-05, 4.1e-06, 7.5e-07, 4e-07, 6.7e-08, 4.5e-08, 1.6e-08, 3.1e-08, 2.1e-08, 2.4e-07, 2e-07, 2.3e-06, 2.5e-06, 1.9e-05, 8.4e-05, 0.00018, 0.012, 0.0013, 0.19, 0.0033, 0.15], "cations'_mean_Bader_charge_e": [2.3, 1.44, 2.31, 1.44, 2.31, 1.44, 2.31, 1.44, 2.31, 1.44, 2.31, 1.44, 2.31, 1.44, 2.31, 1.44, 2.31, 1.44, 2.31, 1.44, 2.31, 1.43, 2.31, 1.43, 2.28]}, "r²SCAN+rVV10_interfaces": {"bottom": {"outermost_cations_to_the_electrode's_first_plane_A": 2.07, "that_plane's_buckling_A": 0.24, "outermost_non-metals'_heights_beyond_those_cations_A": {"O": [0.24, 0.24]}, "contacts_from_the_film_to_the_electrode": [{"pair": "Ti–O", "per_nm2": 6.6, "shortest_and_mean_A": [2.19, 2.19]}, {"pair": "O–Sr", "per_nm2": 26.6, "shortest_and_mean_A": [2.58, 2.58]}, {"pair": "Ti–Sr", "per_nm2": 26.6, "shortest_and_mean_A": [3.36, 3.36]}, {"pair": "Pb–Sr", "per_nm2": 6.6, "shortest_and_mean_A": [4.03, 4.03]}], "Bader_charge_of_the_electrode's_nearer_half_e_per_nm2": 2.51, "outermost_non-metals'_mean_Bader_charges_e": {"O": -1.29}, "search": "Of 2 structures relaxed on PET-MAD, no other was distinct and low enough to try in DFT."}, "top": {"outermost_cations_to_the_electrode's_first_plane_A": 1.93, "that_plane's_buckling_A": 0.26, "outermost_non-metals'_heights_beyond_those_cations_A": {"O": [-0.17, -0.17]}, "contacts_from_the_film_to_the_electrode": [{"pair": "Ti–O", "per_nm2": 6.6, "shortest_and_mean_A": [1.81, 1.81]}, {"pair": "O–Sr", "per_nm2": 26.6, "shortest_and_mean_A": [2.96, 2.96]}, {"pair": "Ti–Sr", "per_nm2": 26.6, "shortest_and_mean_A": [3.43, 3.43]}, {"pair": "Pb–Sr", "per_nm2": 6.6, "shortest_and_mean_A": [3.99, 3.99]}], "Bader_charge_of_the_electrode's_nearer_half_e_per_nm2": 0.06, "outermost_non-metals'_mean_Bader_charges_e": {"O": -1.29}, "search": "Of 2 structures relaxed on PET-MAD, no other was distinct and low enough to try in DFT."}}, "r²SCAN+rVV10_structure": {"formula": "Ti13O48Pb12Sr4Ru3", "cell_A": [[3.879, 0.0, 0.0], [0.0, 3.879, 0.0], [0.0, 0.0, 64.547]], "atoms_x_y_z_A": "O 1.94 1.94 -6.19; Sr 0.00 0.00 -6.10; O 0.00 1.94 -4.19; O 1.94 0.00 -4.19; Ru 1.94 1.94 -4.10; O 1.94 1.94 -2.19; Sr 0.00 0.00 -1.95; O 1.94 0.00 -0.24; O 0.00 1.94 -0.24; Ti 1.94 1.94 0.00; O 1.94 1.94 1.82; Pb 0.00 0.00 2.09; O 1.94 0.00 3.81; O 0.00 1.94 3.81; Ti 1.94 1.94 4.04; O 1.94 1.94 5.86; Pb 0.00 0.00 6.13; O 1.94 0.00 7.85; O 0.00 1.94 7.85; Ti 1.94 1.94 8.08; O 1.94 1.94 9.91; Pb 0.00 0.00 10.18; O 1.94 0.00 11.90; O 0.00 1.94 11.90; Ti 1.94 1.94 12.12; O 1.94 1.94 13.95; Pb 0.00 0.00 14.22; O 1.94 0.00 15.94; O 0.00 1.94 15.94; Ti 1.94 1.94 16.17; O 1.94 1.94 17.99; Pb 0.00 0.00 18.27; O 1.94 0.00 19.99; O 0.00 1.94 19.99; Ti 1.94 1.94 20.21; O 1.94 1.94 22.04; Pb 0.00 0.00 22.31; O 1.94 0.00 24.03; O 0.00 1.94 24.03; Ti 1.94 1.94 24.26; O 1.94 1.94 26.08; Pb 0.00 0.00 26.36; O 1.94 0.00 28.08; O 0.00 1.94 28.08; Ti 1.94 1.94 28.30; O 1.94 1.94 30.13; Pb 0.00 0.00 30.40; O 1.94 0.00 32.12; O 0.00 1.94 32.12; Ti 1.94 1.94 32.35; O 1.94 1.94 34.17; Pb 0.00 0.00 34.44; O 1.94 0.00 36.16; O 0.00 1.94 36.16; Ti 1.94 1.94 36.39; O 1.94 1.94 38.22; Pb 0.00 0.00 38.49; O 1.94 0.00 40.21; O 0.00 1.94 40.21; Ti 1.94 1.94 40.43; O 1.94 1.94 42.26; Pb 0.00 0.00 42.53; O 1.94 0.00 44.25; O 0.00 1.94 44.25; Ti 1.94 1.94 44.47; O 1.94 1.94 46.30; Pb 0.00 0.00 46.57; O 1.94 0.00 48.32; O 0.00 1.94 48.32; Ti 1.94 1.94 48.50; O 1.94 1.94 50.30; Sr 0.00 0.00 50.56; O 0.00 1.94 52.28; O 1.94 0.00 52.28; Ru 1.94 1.94 52.38; O 1.94 1.94 54.35; Sr 0.00 0.00 54.44; O 0.00 1.94 56.35; O 1.94 0.00 56.35; Ru 1.94 1.94 56.40"}}, "notes_on_the_results": {"doubts": ["In this stack, spin moves r²SCAN+rVV10's barriers by up to 0.203 eV (9.9% of its gap), and the voltage across the film from -2.033 to -1.816 V (by 11%).", "In this stack, in r²SCAN+rVV10 a band edge at a face is past the Fermi level, so carriers have spilled into the film. "]}, "run_times": ["r²SCAN+rVV10 relaxation of the film's bulk crystal in VASP (5 atoms): 538 s on 32 vCPUs (AMD EPYC).", "r²SCAN+rVV10, PBEsol, LDA, RPBE, TASK band edges of the film's bulk crystal in VASP (5 atoms): 48 s on 32 vCPUs (AMD EPYC).", "r²SCAN+rVV10, HSE06 band edges of the film's bulk crystal in VASP (5 atoms): 689 s on 32 vCPUs (AMD EPYC).", "r²SCAN+rVV10 Berry phases and PBEsol optical permittivity of the film's bulk crystal in VASP (5 atoms): 880 s on 32 vCPUs (AMD EPYC).", "r²SCAN+rVV10 relaxation of an electrode's bulk crystal in VASP (5 atoms): 482 s on 16 vCPUs (AMD EPYC).", "search for an interface's structure with the learned potential PET-MAD, 2 runs (35 atoms): 51 to 52 s each on 8 vCPUs (AMD EPYC).", "first relaxation of a capacitor with the learned potential PET-MAD (80 atoms): 28 s on 8 vCPUs (Intel Xeon).", "r²SCAN+rVV10 relaxation of a capacitor in VASP, with steps from PET-MAD, 3 runs (80 atoms): 1,406 to 4,340 s each on 32 vCPUs (AMD EPYC).", "r²SCAN+rVV10 single point of a capacitor in VASP, with Bader charges by critic2, 2 runs (80 atoms): 495 to 1,136 s each on 32 vCPUs (AMD EPYC, Intel Xeon).", "PBEsol, LDA, RPBE single points of a capacitor in VASP (80 atoms): 727 s on 32 vCPUs (Intel Xeon).", "PBEsol single point of a capacitor in VASP (80 atoms): 910 s on 32 vCPUs (Intel Xeon).", "r²SCAN+rVV10 single point of a capacitor with spin in VASP (80 atoms): 2,846 s on 32 vCPUs (Intel Xeon).", "TASK single point of a capacitor in VASP (80 atoms): 1,090 s on 32 vCPUs (AMD EPYC).", "r²SCAN+rVV10 band edges and Berry phase of a crystal that repeats the film's middle in VASP (5 atoms): 119 s on 32 vCPUs (AMD EPYC)."]}